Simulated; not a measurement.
{"formula": "Cr3C2", "space_group": "Pnma", "property": "altermagnetism and spin splitting", "method": {"name": "r²SCAN", "program": "dft", "known_error": "Its classing of a given order agreed with a second analysis for all 137 antiferromagnets in our tests, so it is as sure as the calculated order and structure."}, "notes": ["The remaining notes are on the crystal's structure and ground state.", "A crystal with this formula and space group has been made, but this one began from another, predicted structure, and needn't have the same arrangement of atoms.", "r²SCAN puts the magnetic metals Cr, Fe and Co too low in energy beside many of their compounds, so one that has been made can seem unstable, most of all where that element is among its competing phases.", "r²SCAN can give a metal moments that are too large, or that the real one lacks, and can choose the wrong order."], "caution": "The crystal's structure or ground state is in some doubt; see the notes after the results.", "values": {"is_altermagnet": false, "largest_spin_moment_within_a_sphere_μB": 1.46, "best_other_order_less_best_altermagnet_meV_per_magnetic_atom": -40}, "structure": {"cell": {"a": 8.005, "b": 2.786, "c": 7.992}, "sites": [["Cr", "4c", 0.0608, 0.25, 0.135], ["Cr", "4c", 0.2081, 0.25, 0.8174], ["Cr", "4c", 0.3846, 0.25, 0.0697], ["C", "4c", 0.3104, 0.25, 0.4984], ["C", "4c", 0.4673, 0.25, 0.8257]], "relaxed_in": "r²SCAN", "starting_structure": "a calculated one from the Alexandria database"}, "ground_state": {"method": "r²SCAN", "program": "dft", "energy_above_hull_meV_per_atom": 16, "magnetic_order": "antiferromagnetic"}, "notes_on_the_results": {"notes": ["In the calculated order, spins are parallel out to 2.46 Å, and opposed in all of the Cr2–Cr3 pairs at 2.53 Å and in all of the Cr3–Cr3 pairs at 2.57 Å. An element's sites are numbered as they come in the structure. The real crystal's pattern can be another.", "It isn't an altermagnet, since an inversion takes one spin's atoms to the other's, which makes the two spins' bands the same at every k-point. Of the orders that were searched, the best altermagnet lies 40 meV per Cr higher. That compares the best order of each sort on the structure and k-points of the search's rougher runs, and so leaves out what each gains by relaxing.", "The remaining notes are on the crystal's structure and ground state.", "The crystal lies 16 meV per atom above another structure of this formula, a measured one (COD 9009906) in space group Pnma too but with its atoms arranged differently."]}}